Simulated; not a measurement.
{"material": "amorphous Ge₄₄Te₃₂Se₂₄", "nominal_atomic_percent": {"Ge": 44.0, "Se": 24.0, "Te": 32.0}, "how_its_cells_were_made": "A learned potential (a NEP) cooled 6 melts of about 100 atoms (starting temperature 1200 K) at 0.7 to 2.1 K/ps, under 0.3 GPa, and another, PET-MAD, annealed them. VASP, in r²SCAN+rVV10 without spin, then relaxed each glass's atoms and volume at 0 K. The melts were cooled under a load, which was chosen to bring six trial glasses near their measured densities. So fast a quench leaves more disorder than a real glass has, and the composition may really crystallise or unmix.", "cell": "Number 5 of 6. One cell's values scatter about the glass's.", "atoms_in_the_cell": {"Ge": 44, "Se": 24, "Te": 32}, "structure": {"method": "A learned potential's quench, last relaxed in r²SCAN+rVV10 by our DFT code.", "cubic_cell_side_angstrom": 14.266, "positions_angstrom": {"Ge": [[13.99, 7.67, 2.2], [3.56, 11.42, 8.02], [2.28, 9.69, 13.78], [8.86, 4.22, 3.47], [4.45, 6.58, 10.76], [9.14, 12.71, 1.38], [11.84, 5.31, 13.69], [2.97, 8.04, 4.86], [0.93, 12.39, 2.25], [11.31, 14.01, 12.24], [1.52, 3.61, 11.78], [2.01, 0.7, 4.54], [11.08, 8.76, 11.99], [12.39, 1.05, 1.88], [12.68, 2.29, 9.55], [6.49, 10.15, 4.83], [8.49, 1.91, 2.36], [5.4, 3.65, 2.46], [6.02, 1.14, 5.66], [5.15, 3.31, 8.95], [5.58, 13.99, 2.12], [2.38, 4.61, 6.27], [6.29, 8.36, 7.97], [2.27, 11.61, 11.52], [14.16, 6.86, 9.91], [9.81, 8.82, 3.34], [12.51, 3.62, 6.51], [11.43, 11.99, 2.42], [3.13, 10.52, 5.59], [9.81, 8.5, 7.03], [9.0, 2.62, 7.18], [11.82, 13.49, 8.23], [5.49, 8.95, 10.58], [1.8, 4.42, 2.7], [6.01, 11.89, 13.71], [7.73, 0.31, 10.01], [13.14, 0.71, 13.73], [8.59, 6.66, 0.28], [3.96, 0.16, 9.42], [14.03, 8.54, 6.05], [8.67, 5.73, 11.12], [12.24, 9.77, 9.0], [3.25, 14.08, 0.05], [4.14, 6.28, 0.03]], "Se": [[4.83, 11.8, 4.46], [4.5, 5.55, 8.53], [12.32, 13.77, 3.74], [13.83, 6.7, 4.43], [4.38, 1.34, 3.73], [2.88, 11.72, 1.04], [12.51, 11.4, 7.26], [1.23, 0.52, 2.17], [11.41, 10.35, 4.18], [10.91, 3.8, 8.4], [3.5, 5.41, 4.07], [12.65, 13.17, 10.45], [12.42, 7.63, 7.84], [7.52, 2.92, 9.22], [0.11, 5.39, 1.25], [13.36, 11.6, 0.91], [4.37, 13.03, 12.18], [9.29, 7.2, 4.94], [10.1, 9.86, 9.91], [5.52, 12.76, 8.54], [10.14, 0.83, 0.89], [0.97, 3.03, 4.55], [8.32, 7.85, 12.44], [3.26, 9.77, 9.83]], "Te": [[5.64, 7.72, 5.28], [2.04, 6.46, 11.97], [2.52, 8.16, 1.76], [3.69, 1.9, 7.31], [5.0, 9.33, 13.35], [7.72, 10.59, 7.06], [5.8, 4.87, 12.22], [10.65, 2.58, 4.75], [11.6, 6.19, 11.05], [12.3, 3.58, 2.62], [9.33, 4.29, 13.81], [9.58, 1.51, 11.52], [7.69, 10.11, 2.5], [3.24, 3.6, 0.66], [4.5, 2.25, 11.24], [13.46, 1.0, 7.14], [6.45, 6.38, 1.81], [10.86, 7.77, 1.22], [0.82, 11.58, 4.73], [13.84, 9.58, 11.01], [6.84, 3.77, 5.26], [0.55, 3.96, 9.22], [9.3, 14.06, 7.71], [7.87, 14.03, 3.8], [7.85, 11.83, 11.69], [1.17, 0.15, 12.58], [13.01, 3.11, 12.6], [10.2, 11.75, 13.14], [6.54, 1.84, 0.56], [8.31, 6.61, 8.31], [1.7, 13.01, 9.1], [1.89, 7.36, 7.32]]}}, "density": {"method": "The volume that VASP's r²SCAN+rVV10 gave after the learned potential's quench.", "known_error": "It was about 4% under the measured density in 32 chalcogenide glasses and films.", "g_per_cm3": 5.25}, "thermal_conductivity": {"method": "Calculated by the harmonic theory of Allen and Feldman, in r²SCAN+rVV10 without spin, by our plane-wave PAW DFT code. That relaxed the cell's atoms again at its volume, to 0.003 eV/Å, and found its force constants by perturbation theory, at 300 eV and Γ. They were interpolated to 4×4×4 wavevectors, with the long-ranged forces of the Born charges. A mode's diffusivity sums its couplings to the others by the heat flux, and we gave that sum's delta function a Gaussian's standard deviation of 0.35 meV, which is four spacings of the lower half of the modes. The modes have Bose–Einstein statistics, and the structure is frozen at every temperature. Anharmonicity, the long free paths of sound waves, any electrons' heat and a film's interfaces are left out.", "known_error": "It usually reads low, and it failed its check on changes. For about 35 chalcogenide glasses and films at room temperature, it gave a median of about 0.75 of the measured value, and 0.6 to 1.15 for eight in ten. Most bulk selenides read about 0.7, as did Ge₂Sb₂Te₅, the best-measured film, while one laboratory's films and two Te-rich glasses mostly read high. It followed the changes among bulk Ge–Ga–Se glasses, but among like tellurides it did worse than assuming none. Other temperatures are unchecked, and many such glasses soften or crystallise below 600 K.", "at_300_k_w_per_m_k": 0.188, "along_x_y_and_z_at_300_k_w_per_m_k": [0.191, 0.184, 0.188], "by_temperature_w_per_m_k": {"100 K": 0.171, "150 K": 0.181, "200 K": 0.185, "250 K": 0.187, "300 K": 0.188, "400 K": 0.189, "500 K": 0.189, "600 K": 0.189}}, "dielectric_response": {"method": "Perturbation theory in r²SCAN+rVV10 by our DFT code, on one shifted k-point, with the ions' part from the harmonic modes at Γ. One soft mode can dominate that part in a cell.", "known_error": "These weren't checked against measurements, and defect levels in a quenched cell's gap can inflate them. In 99 chalcogenide cells the electronic constant was a median 6% above that of a method in VASP, and the static one 9%. In this cell, the program warned that the k-points may be too few for this response.", "electronic_dielectric_constant": 16.5, "static_dielectric_constant": 44.4, "mean_born_charges_e": {"Ge": 2.6, "Se": -2.19, "Te": -1.93}}, "notes_on_the_results": {"remarks": ["2 of the 6 melts showed Bragg peaks at first, and ended amorphous only when cooled again, faster."]}, "run_times": ["r²SCAN+rVV10 relaxation, perturbation theory with a field and Allen–Feldman sums in our DFT code (100 atoms): 1,130 s on 16 vCPUs (AMD EPYC)."]}